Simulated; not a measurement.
{"formula": "TiMnSi2", "space_group": "Immm", "property": "Bader charges", "method": {"name": "r²SCAN, with Bader's analysis of the density", "program": "our DFT code", "known_error": "In our tests on over 100 crystals, our DFT code's and VASP's mean charges of an element differed by 0.01 e in the median, and by about 0.3 e at most, in perchlorates, where our DFT code's match a calculation with all the electrons."}, "notes": ["Sites are numbered by element in the order of the structure's list, and are given only where an element's atoms differ by 0.05 e or more.", "A Bader charge is not an oxidation state: in a salt it's usually smaller, and in an alloy it also counts how the atoms share the space.", "Our own script averages the atoms' charges, and gives any maximum of the density on a bond between two like atoms of a non-metal or metalloid to those atoms.", "Electrons between the atoms, as in an electride, count as an atom's unless the density has a maximum there.", "The remaining notes are on the crystal's structure and ground state.", "r²SCAN can give a metal moments that are too large, or that the real one lacks, and can choose the wrong order."], "values": {"mean_charges_e": {"Ti": 1.37, "Mn": -0.17, "Si": -0.6}, "charges_of_unlike_sites_e": {"Mn1": -0.4, "Mn2": -0.05, "Si1": -0.99, "Si2": -0.32, "Si3": -0.52, "Si4": -0.81, "Si5": -0.49}, "mean_basin_volumes_Å3": {"Ti": 9.9, "Mn": 11.6, "Si": 15.4}}, "structure": {"cell": {"a": 4.947, "b": 7.716, "c": 16.451}, "sites": [["Ti", "4i", 0, 0, 0.1417], ["Ti", "8l", 0, 0.2649, 0.4066], ["Mn", "4g", 0, 0.249, 0], ["Mn", "8k", 0.25, 0.25, 0.25], ["Si", "4e", 0.2561, 0, 0], ["Si", "4f", 0.2578, 0.5, 0], ["Si", "4i", 0, 0, 0.3031], ["Si", "4j", 0.5, 0, 0.2061], ["Si", "8l", 0, 0.3471, 0.1342]], "relaxed_in": "r²SCAN", "starting_structure": "a calculated one from the Alexandria database"}, "ground_state": {"method": "r²SCAN", "program": "our DFT code", "energy_above_hull_meV_per_atom": 0, "magnetic_order": "antiferromagnetic"}, "run_times": {"this_property": ["Our DFT code, r²SCAN single point with Bader charges (48 atoms, 160 k-points, spin-polarised): 11 min on 16 vCPUs (AMD EPYC)."]}}